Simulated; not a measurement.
{"formula": "Cd3BeTe4", "space_group": "P-43m", "property": "point defect", "of": {"defect": "Pr on Cd's site"}, "method": {"name": "HSE06 supercell at one k-point, with the atoms held where r²SCAN+rVV10 left them after a search in PBEsol, and corrected for its size, with the 4f electrons of Pr held in the core, as many as Pr³⁺ has", "program": "VASP 6.6.1, with our DFT code for the band gap and the permittivities, and pydefect 0.10.1 for the correction", "known_error": "This sort of defect wasn't checked systematically, but donors' levels deeper than 0.1 eV were 0.3 eV from measured ones on average, and anion vacancies' 0.5 eV; any level at which the 4f shell of Pr gains or loses an electron is missing, and so is any charge that needs one."}, "notes": ["Charges from +1 to −3 were calculated, in a supercell of 48 atoms whose images lie 10.9 Å apart. There, at one mean-value k-point, away from Γ, VASP relaxed 18 defect structures with PBEsol, and then, with r²SCAN+rVV10, the best at each charge that the defect held. A relaxation stops, often at its first step in the second functional, once it is predicted to gain under 4 meV more in the first or 8 meV in the second, and that gain is counted. One that runs out of steps may have up to 50 meV left. The size correction (after Kumagai and Oba) uses a static permittivity of 10.2.", "This Pr has its usual valence at a charge of +1, so at −1 the last electrons may be trapped on the host's atoms beside it. Only the nearest neighbours are listed, so longer bonds may be left out.", "The remaining notes are on the crystal's structure and ground state.", "The gap in r²SCAN+rVV10 is typically 20 to 30% too narrow, by our tests.", "With spin–orbit coupling a gap in r²SCAN+rVV10 is usually too narrow, so it needn't be nearer the real one than the gap without."], "caution": "Some of these results are doubtful; see the notes after them.", "values": {"host_band_gap_eV": 2.1, "stable_charges": [1, -1], "further_charges_may_be_stable": true, "transition_levels": [{"charges": "+1/-1", "above_valence_band_eV": 1.99, "below_conduction_band_eV": 0.11}]}, "structure": {"cell": {"a": 6.294}, "sites": [["Cd", "3c", 0, 0.5, 0.5], ["Be", "1a", 0, 0, 0], ["Te", "4e", 0.2278, 0.2278, 0.2278]], "relaxed_in": "r²SCAN+rVV10", "starting_structure": "a calculated one, made by putting other elements into a structure from the Materials Project or the Crystallography Open Database and relaxing it with the learned potential PET-OMat"}, "ground_state": {"method": "r²SCAN+rVV10", "program": "our DFT code", "energy_above_hull_meV_per_atom": 30, "magnetic_order": "none"}, "notes_on_the_results": {"notes": ["VASP then ran HSE06 on six of the defect's structures and on the perfect cell, with the atoms held. Those are the states that were stable in r²SCAN or might become so, and the hybrid hasn't tested any other charge. The valence-band top is the perfect cell's highest level, moved by r²SCAN's step from its k-point to the true top, and the gap of 2.1 eV is HSE06's by our DFT code. These values leave out spin–orbit coupling, which narrows the ground state's gap by 0.26 eV.", "As the Fermi level rises through the gap, the defect's charge goes from +1 to −1. (+1/−1) lies 1.99 eV above the valence-band top and 0.11 eV below the conduction-band bottom. It takes more than one electron at once, but there the charge 0 lies 0.09 eV higher by a hydrogen-like estimate, so near that a negative U isn't shown.", "Counting from the valence-band top, the study from r²SCAN+rVV10's energies, in the same gap, has (+1/−1) at 1.84 eV.", "At a charge of +1, it has 4 Te at 3.02 Å, where Cd had 4 Te at 2.82 Å. At a charge of −1, it has 4 Te at 3.06 to 3.16 Å and 2 Cd at 3.23 to 3.50 Å, where Cd had 4 Te at 2.82 Å, and lies 0.4 Å off the site, and one Cd atom has moved 1.1 Å towards the defect's site.", "At a charge of −3 at least one starting structure didn't settle, or rearranged the whole cell, and is left out. The 4f electrons of Pr are held in the core, so any band edge, level or trapping that they would bring is left out.", "The level (+1/−1) lies so near the conduction-band bottom that the charge −1 may not be stable."]}, "run_times": {"this_property": ["Our DFT code, r²SCAN single point, 2 runs (8 atoms): 6 s (54 k-points) and 12 s (256 k-points) on 4 vCPUs (AMD EPYC).", "Our DFT code, r²SCAN single point with band energies, 2 runs (8 atoms, 54 k-points): 6 s (bands at 8 k-points) and 7 s (bands at 19 k-points) on 4 vCPUs (AMD EPYC).", "Our DFT code, HSE06 single point with band energies (8 atoms, 54 k-points, bands at 2 k-points): 37 s on 16 vCPUs (AMD EPYC).", "Our DFT code, r²SCAN single point with band energies (8 atoms, 5×5×5 k-mesh, bands at 4 k-points): 9 s on 4 vCPUs (AMD EPYC).", "Our DFT code, r²SCAN DFPT Γ-point phonons, permittivity and Born charges with their ground state (8 atoms, 54 k-points, 6×6×6 k-mesh for the density and further k-points of its own for the field's response): 1.8 min on 4 vCPUs (AMD EPYC).", "pydefect, finite-size charge corrections, 29 runs: 2 to 4 s each on 4 vCPUs (AMD EPYC), summing to 82 s.", "Its runs, timed or not, include those on the perfect crystal, and the semilocal search for the defect's structures."]}}